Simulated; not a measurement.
{"formula": "Cu2NiV3(PO4)6", "space_group": "P1", "property": "band gap", "method": {"name": "HSE06, without phonons or spin–orbit coupling", "program": "dft", "known_error": "In our tests on 44 magnetic insulators of 3d metals, HSE06 missed the measured gap, mostly an edge of absorption, by 0.7 eV on average, and was usually too wide."}, "notes": ["The least direct gap is taken within one spin.", "HSE06 can hold up moments and open a false gap in a compound that is really a metal, as many with one d electron or a mixed valence are.", "Coordinates of k are in the reciprocal axes of the conventional cell.", "The remaining notes are on the crystal's structure and ground state.", "r²SCAN binds monovalent Cu in oxides too weakly against divalent Cu and the metal, by about 0.1 eV for each Cu atom in our test against measurement. So it makes Cu₂O unstable against CuO and Cu, though the real one is stable.", "r²SCAN+U can choose the wrong magnetic order, or give one to a crystal that really has none.", "With a U, an order of the d orbitals can distort a crystal far more than it really does."], "caution": "The crystal's structure or ground state is in some doubt; see the notes after the results.", "values": {"band_gap_eV": 2.26, "gap_type": "between opposite spins", "valence_top_at": "zone-boundary point k = (−0.5, 0.5, 0.5)", "conduction_bottom_at": "zone-boundary point k = (−0.5, 0.5, 0.5)", "least_direct_gap_eV": 2.33, "least_direct_gap_at": "zone-boundary point k = (−0.5, 0.5, 0.5)", "sizes_of_the_largest_moments_within_atomic_spheres_μB": {"Ni": 1.73, "Cu": 0.82, "V": 0.8}}, "structure": {"cell": {"a": 8.217, "b": 8.256, "c": 8.513, "alpha": 92.46, "beta": 117.81, "gamma": 118.17}, "sites": [["Cu", "1a", 0, 0, 0], ["Cu", "1a", 0.0042, 0.5032, 0.5056], ["Ni", "1a", 0.7255, 0.1405, 0.8647], ["V", "1a", 0.293, 0.8634, 0.1483], ["V", "1a", 0.2954, 0.3609, 0.6519], ["V", "1a", 0.7235, 0.649, 0.364], ["P", "1a", 0.2183, 0.9573, 0.7587], ["P", "1a", 0.2225, 0.4537, 0.9729], ["P", "1a", 0.4922, 0.7497, 0.5405], ["P", "1a", 0.5272, 0.2533, 0.4728], ["P", "1a", 0.7963, 0.5526, 0.0397], ["P", "1a", 0.8034, 0.0487, 0.2599], ["O", "1a", 0.024, 0.7559, 0.5951], ["O", "1a", 0.055, 0.2584, 0.9654], ["O", "1a", 0.182, 0.9541, 0.924], ["O", "1a", 0.1877, 0.4364, 0.7766], ["O", "1a", 0.1948, 0.6218, 0.0105], ["O", "1a", 0.1997, 0.1226, 0.6946], ["O", "1a", 0.3091, 0.5888, 0.5616], ["O", "1a", 0.3399, 0.0883, 0.2797], ["O", "1a", 0.373, 0.809, 0.3799], ["O", "1a", 0.3999, 0.3219, 0.5144], ["O", "1a", 0.4274, 0.9756, 0.8142], ["O", "1a", 0.4522, 0.5104, 0.1238], ["O", "1a", 0.5758, 0.0104, 0.1916], ["O", "1a", 0.5758, 0.5152, 0.8806], ["O", "1a", 0.5912, 0.6588, 0.4813], ["O", "1a", 0.6536, 0.2019, 0.6275], ["O", "1a", 0.6843, 0.9062, 0.7277], ["O", "1a", 0.6936, 0.4117, 0.4344], ["O", "1a", 0.8263, 0.8966, 0.3456], ["O", "1a", 0.8285, 0.3937, 0.0155], ["O", "1a", 0.8331, 0.5914, 0.2374], ["O", "1a", 0.8406, 0.0452, 0.1009], ["O", "1a", 0.9763, 0.7544, 0.0547], ["O", "1a", 0.9782, 0.2503, 0.4223]], "relaxed_in": "r²SCAN+U (U = 2.4 eV on Ni and 1 eV on V)", "starting_structure": "a calculated one from the Materials Project"}, "ground_state": {"method": "r²SCAN+U", "program": "dft", "energy_above_hull_meV_per_atom": 52, "band_gap_eV": 0.2, "magnetic_order": "ferrimagnetic", "kind_of_order_is_decided_in_this_method": false}, "notes_on_the_results": {"notes": ["The valence top is in the minority spin, and the conduction bottom in the other.", "The remaining notes are on the crystal's structure and ground state.", "The crystal's relaxation began in space group R3 with 36 atoms in the primitive cell, and didn't keep that symmetry.", "The magnetic order is undecided, since the lowest states are too close to rank with confidence."]}, "run_times": {"this_property": ["HSE06 single point with band energies, 2 runs (36 atoms, 3×3×3 k-mesh, bands at 7 k-points, spin-polarised): 3.3 to 4.8 min each on 32 vCPUs (Intel Xeon)."]}}